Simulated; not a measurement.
{"formula": "Mn4Pd15Au", "space_group": "P4/mmm", "property": "Mössbauer parameters", "of": {"nucleus": "197Au"}, "method": {"name": "r²SCAN", "program": "dft", "known_error": "Those of linear gold(I) were 11 to 38% too small, and those of square-planar gold(III) up to 1.9 mm/s off, most of all where the measured one is near zero. These runs use the DFT code's usual PAW data, as the ground state did."}, "notes": ["The hyperfine field rests on the calculated magnetic order, leaves out its orbital and dipolar parts, which can be as large, and isn't given as a value. It has hardly been tested at this nucleus, and may be several times off.", "Spin–orbit coupling is left out, which can move the gradients at and beside Au. In our tests it moved some heavy elements' by next to nothing, and Bi's in Bi₂Se₃ by over half.", "The gradients are those of the magnetic state, whose order, uneven filling of the orbitals or slight distortion can give a site a gradient or an asymmetry that the structure's symmetry forbids.", "The remaining notes are on the crystal's structure and ground state.", "r²SCAN can give a metal moments that are too large, or that the real one lacks, and can choose the wrong order."], "caution": "The crystal's structure or ground state is in some doubt; see the notes after the results.", "values": {"sites": {"Au": {"isomer_shift_mm_per_s": null, "quadrupole_splitting_mm_per_s": 0.18, "Vzz_1e21_V_per_m2": 1.7, "asymmetry": 0, "Vzz_axis": "along c", "contact_hyperfine_field_T": null}}}, "structure": {"cell": {"a": 3.914, "c": 19.584}, "sites": [["Mn", "2g", 0, 0, 0.2021], ["Mn", "2g", 0, 0, 0.4009], ["Pd", "1c", 0.5, 0.5, 0], ["Pd", "2e", 0, 0.5, 0.5], ["Pd", "2h", 0.5, 0.5, 0.2028], ["Pd", "2h", 0.5, 0.5, 0.4007], ["Pd", "4i", 0, 0.5, 0.104], ["Pd", "4i", 0, 0.5, 0.3016], ["Au", "1a", 0, 0, 0]], "relaxed_in": "r²SCAN", "starting_structure": "a guess, made by putting other elements into another crystal's structure, and relaxing or resizing it with learned potentials"}, "ground_state": {"method": "r²SCAN", "program": "dft", "energy_above_hull_meV_per_atom": 6, "magnetic_order": "antiferromagnetic", "kind_of_order_is_decided_in_this_method": false}, "notes_on_the_results": {"notes": ["The parameters are for atoms at rest. Velocities are for the γ ray of 77.3 keV. The splitting has the sign of eQVzz, for the ground level's tabulated quadrupole moment Q of +547 mb (Stone, IAEA, INDC(NDS)-0833, 2021).", "At Au the isomer shift comes out as +1.28 mm/s.", "At Au, a coarser mesh of k-points changes the quadrupole splitting by 0.04 mm/s.", "At Au the calculation gives a contact hyperfine field of zero.", "By Löwdin's projections in the DFT code, Au's d orbitals hold 9.71 electrons, and dxy + dx²−y² − (dxz + dyz)/2 − dz² is 0.00, with z along the axis of Vzz. These counts move charge from anions to cations, so they compare only between sites with like neighbours, and to about 0.03 electron. A positive imbalance makes Vzz more positive, but uneven p orbitals, which aren't counted, often outweigh it.", "The isomer shift is against a source in Pt, from the density at the nucleus by a straight line that is fitted to the measured shifts of 12 sites. It misses those by nearly a fifth of their range, so the shift isn't given as a value.", "The remaining notes are on the crystal's structure and ground state.", "The magnetic order is undecided, since the lowest states are too close to rank with confidence."]}, "run_times": {"this_property": ["r²SCAN single point with electric field gradients (40 atoms, 196 k-points, spin-polarised): 7.5 min on 16 vCPUs (Intel Xeon).", "r²SCAN single point with electric field gradients on a coarser k-mesh as a check (40 atoms, 128 k-points, spin-polarised): 3.1 min on 16 vCPUs (Intel Xeon).", "r²SCAN single point (40 atoms, 392 k-points, spin-polarised): 7.1 min on 16 vCPUs (Intel Xeon).", "Together these used 4.7 vCPU-hours."]}}